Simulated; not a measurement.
{"formula": "CaPd2In2", "space_group": "P4/nmm", "property": "plasma frequency and Fermi velocity", "method": {"name": "r²SCAN", "program": "The DFT code and BoltzTraP2 26.3.1", "known_error": "In our tests on 28 metals, its plasma frequencies missed the measured ones by 13% in the median and were mostly too high, most of all in the magnets Fe and FeSn, at 1.7 and 2.6 times the measured."}, "notes": ["BoltzTraP2 interpolated the bands from 594 irreducible k-points. The sums over the Fermi surface are at 300 K, without spin–orbit coupling. The plasma frequency is Drude's, unscreened. All electrons are taken to have one mean free path λ, which isn't calculated. Correlations that make electrons heavier are left out."], "structure": {"origin_choice": 2, "cell": {"a": 4.69, "c": 10.254}, "sites": [["Ca", "2c", 0.25, 0.25, 0.2341], ["Pd", "2a", 0.75, 0.25, 0], ["Pd", "2c", 0.25, 0.25, 0.6267], ["In", "2b", 0.75, 0.25, 0.5], ["In", "2c", 0.25, 0.25, 0.8789]], "relaxed_in": "r²SCAN", "starting_structure": "a calculated one from the Alexandria database"}, "values": {"plasma_frequency_eV": 5.19, "rms_fermi_velocity_1e5_m_per_s": 7.13, "resistivity_times_mean_free_path_1e-16_ohm_m2": 13.6, "lowest_plasma_frequency_eV": 4.0, "highest_plasma_frequency_eV": 5.69, "resistivity_times_mean_free_path_along_best_axis_1e-16_ohm_m2": 11.2, "resistivity_times_mean_free_path_along_worst_axis_1e-16_ohm_m2": 23.8}, "ground_state": {"method": "r²SCAN", "program": "dft", "energy_above_hull_meV_per_atom": 71, "magnetic_order": "none"}, "notes_on_the_results": {"notes": ["The plasma frequency is 5.69 eV in the ab plane and 4.00 along c, with a root mean square of 5.19. On their own k-mesh, these sums have 0.46 states per eV and atom at the Fermi level.", "The resistivity times λ is 11.2 × 10⁻¹⁶ Ω m² in the ab plane and 23.8 along c, with a harmonic mean of 13.6.", "The remaining notes are on the crystal's structure and ground state.", "Another structure of this formula, one from Alexandria in space group P2_1/m, lies 25 meV per atom below the crystal."]}, "run_times": {"this_property": ["r²SCAN single point with band energies (10 atoms, 196 k-points, bands at 42 k-points): 27 s on 4 vCPUs (Intel Xeon).", "r²SCAN single point with band energies, 6 runs (10 atoms, 196 k-points): from 13 s (bands at 105 k-points) to 26 s (bands at 234 k-points) on 16 vCPUs, summing to 2.0 min.", "BoltzTraP2, band interpolation and Boltzmann transport, 4 runs (10 atoms, 10 bands): from 5 s (42 irreducible k-points) to 9 s (234 irreducible k-points) on 4 vCPUs (AMD EPYC), summing to 30 s.", "Together these used 35 vCPU-minutes."]}}